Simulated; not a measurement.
{"formula": "Ta7Mo", "space_group": "C2/m", "property": "plasma frequency and Fermi velocity", "method": {"name": "r²SCAN", "program": "The DFT code and BoltzTraP2 26.3.1", "known_error": "In our tests on 28 metals, its plasma frequencies missed the measured ones by 13% in the median and were mostly too high, most of all in the magnets Fe and FeSn, at 1.7 and 2.6 times the measured."}, "notes": ["BoltzTraP2 interpolated the bands from 8878 irreducible k-points. The sums over the Fermi surface are at 300 K, without spin–orbit coupling. The plasma frequency is Drude's, unscreened. All electrons are taken to have one mean free path λ, which isn't calculated. Correlations that make electrons heavier are left out."], "structure": {"cell": {"a": 9.842, "b": 4.641, "c": 6.579, "beta": 109.48}, "sites": [["Ta", "2a", 0, 0, 0], ["Ta", "4i", 0.2402, 0, 0.3739], ["Ta", "4i", 0.2457, 0, 0.8694], ["Ta", "4i", 0.4983, 0, 0.256], ["Mo", "2c", 0, 0, 0.5]], "relaxed_in": "r²SCAN", "starting_structure": "a calculated one from the Alexandria database"}, "values": {"plasma_frequency_eV": 6.43, "rms_fermi_velocity_1e5_m_per_s": 5.27, "resistivity_times_mean_free_path_1e-16_ohm_m2": 6.65, "lowest_plasma_frequency_eV": 5.46, "highest_plasma_frequency_eV": 7.6, "resistivity_times_mean_free_path_along_best_axis_1e-16_ohm_m2": 4.75, "resistivity_times_mean_free_path_along_worst_axis_1e-16_ohm_m2": 9.09}, "ground_state": {"method": "r²SCAN", "program": "dft", "energy_above_hull_meV_per_atom": 16, "magnetic_order": "none"}, "notes_on_the_results": {"notes": ["The plasma frequency is 7.60 eV along c, 6.04 along b and 5.46 normal to the bc plane, with a root mean square of 6.43.", "The resistivity times λ is 4.75 × 10⁻¹⁶ Ω m² along c, 7.66 along b and 9.09 normal to the bc plane, with a harmonic mean of 6.65."]}, "run_times": {"this_property": ["r²SCAN single point with band energies, 15 runs (8 atoms, 384 k-points): from 8 s (bands at 138 k-points) to 28 s (bands at 1,480 k-points) on 16 vCPUs (AMD EPYC), summing to 4.6 min.", "BoltzTraP2, band interpolation and Boltzmann transport, 3 runs (8 atoms): from 6 s (9 bands, 138 irreducible k-points) to 12 s (10 bands, 1,020 irreducible k-points) on 4 vCPUs (Intel Xeon), summing to 27 s.", "BoltzTraP2, band interpolation and Boltzmann transport, 2 runs (8 atoms, 10 bands): 25 s (3,172 irreducible k-points) and 3.1 min (8,878 irreducible k-points) on 32 vCPUs (AMD EPYC).", "Together these used 3.1 vCPU-hours."]}}